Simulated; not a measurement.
{"subject": "Diffusion of one Mo adatom on one layer of pseudomorphic Cu on Ir(111)", "series": ["Adatoms on one layer of pseudomorphic Cu on Ir(111), in which the adatom changes", "Mo adatoms on Ir(111), with a pseudomorphic cap beneath them, in which the cap changes"], "substrate": "The cell has Cu₁₆Ir₄₈ and one adatom, in 10.84 × 10.84 Å at 60°, and is 22.1 Å high. It was cut from the fcc crystal (a = 3.834 Å in r²SCAN+rVV10), with close-packed rows along x, and its lowest 32 atoms are held. The added element's arrangement is a chosen model, begun on the sites that continue the metal's own stacking, and wasn't compared with others, such as mixed, clustered or misfitted ones. The clean slab was relaxed in each semilocal method, also from one random shake, which found nothing lower by over 0.02 eV. No other reconstruction was tried, whatever the real face does.", "method": {"r²SCAN+rVV10": "Plane-wave PAW in the DFT code, with a cutoff of 570 eV (the middle of a smooth one), 3 × 3 k-points centred on Γ, Gaussian smearing of 0.15 eV extrapolated to zero, and a dipole correction. Spin is collinear, with a free moment. Each site and saddle is converged to 0.03 eV/Å on DFT's own forces, and each saddle's DFT curvature along its path is negative or nearly zero, unless a doubt says otherwise. Forces had an SCF tolerance of 1e-6 eV an atom, which is looser than the default. Each energy had the default, and the program's search for lower electronic states.", "PBEsol": "Converged in the same way at its own lattice constant (-0.1%), with a cutoff of 420 eV. r²SCAN+rVV10's points didn't give its barriers, so it had a search of its own, from those paths.", "RPBE": "Converged in the same way at its own lattice constant (+1.4%), with a cutoff of 420 eV. Its points began at r²SCAN+rVV10's, and it had no search of its own for other sites or paths.", "search": "The learned potential PET-MAD-S v1.6.0 and then PET-OMat-S v1.0.0, corrected to this case's 24 r²SCAN+rVV10 points, proposed the structures. From 6 unlike places it found 3 sites and traced 4 paths between sites, and 1 exchange with one surface atom, of which DFT followed the lowest if it came within about 0.6 eV of the hops. Every energy here is DFT's, but which sites a saddle joins, and the stability of each point in other directions, rest on that corrected potential.", "left_out": "The energies have no zero-point or thermal part, and no spin–orbit coupling. The cell is neutral, and the surface has no defects but those named."}, "known_errors": ["No measurement on a strained, capped, alloyed or partly covered metal was compared. Against 87 measured barriers on flat faces, mostly of metals, r²SCAN+rVV10's median error is 26% (0.08 eV), more often too high than too low, which misses our mark of 20%. Between cases that share an adatom or a substrate and differ by over 0.1 eV, it has the right order in 169 of 186 pairs, with a mean error of 47% of the mean difference. The measurements have errors too, and those of different laboratories sometimes differ severalfold. On the 67 that all three have, the median errors are 25% in r²SCAN+rVV10, 26% in PBEsol and 19% in RPBE.", "Against 26 measured adsorption energies of metal atoms, nearly all on metals, r²SCAN+rVV10's median error is 26% (0.53 eV; always guessing the measured median gives 15%), and it binds too strongly in 21. That misses our mark of 10%.", "A harder search from other starts, begun on another potential, was made for 24 random cases of this sort. It changed none of 31 barriers by over 0.03 eV, and 2 more had a value in only one of the searches. Rearranged structures are only met by chance, and it met one over 0.1 eV below the usual search's lowest in 1 of those cases. In one its lowest site was 1.6 eV (20%) higher.", "In 15 random cases on flat metals, two more layers with a finer k-mesh and more vacuum changed barriers by a mean of 0.01 eV (2% of their mean size) and at most 0.03 eV, and adsorption energies by a mean of 0.04 eV (1% or less of their mean size) and at most 0.14 eV. In 1 case the larger cell gave no barrier. In one more the two cells' lowest sites were unlike structures, 2.8 eV apart.", "In 11 random cases on flat metals, a wider cell changed barriers by a mean of 0.01 eV (3% of their mean size) and at most 0.07 eV, and adsorption energies by a mean of 0.04 eV (1% of their mean size) and at most 0.11 eV. In one more the two cells' lowest sites were unlike structures, 1.1 eV apart."], "meanings": "An adsorption energy is from the clean slab and the free atom, and is negative where the atom binds. A barrier for hopping is the highest saddle on the lowest route that was found from the adatom's lowest site to a copy of it, less that site's energy. A structure counts as rearranged, and not as a site, if an atom of the slab has left its place, or if the adatom lies over 2 Å below where it would touch the slab from above (by covalent radii). In an exchange the adatom takes a surface atom's place, and that atom becomes the adatom. Its barrier also counts from the lowest site.", "doubts": ["Some of these results are doubtful; see the notes after them."], "energies_eV": {"barrier for hopping, in the easiest direction": {"r²SCAN+rVV10": 0.786, "PBEsol": 1.391, "RPBE": 0.857}, "barrier for exchange with a surface atom": {"r²SCAN+rVV10": 0.216, "PBEsol": 0.205, "RPBE": 0.06}, "adsorption energy": {"r²SCAN+rVV10": -3.39, "PBEsol": -4.445, "RPBE": -2.779}, "energy after an exchange, from the adatom's lowest site": {"r²SCAN+rVV10": -1.372}, "adsorption energy in the rearranged structure": {"r²SCAN+rVV10": -4.763}}, "agreement_between_methods": ["The barrier for hopping spans 0.605 eV among these 3 methods, or 60% of their mean size.", "The adsorption energy spans 1.666 eV among these 3 methods, or 47% of their mean size.", "Of the easiest hop and exchange, exchange is lower in r²SCAN+rVV10, PBEsol and RPBE.", "They agree on the sign of each energy that more than one of them gives."], "routes_in_r²SCAN+rVV10": {"barrier for hopping, in the easiest direction": "Routes of this height span the whole plane. On the corrected potential one of them has 4 moves, of 1.8, 1.3, 1.3 and 1.8 Å, and advances by (1.4, -2.4) Å.", "barrier for exchange with a surface atom": "On the corrected potential the Cu atom that is pushed out ends 3.0 Å from where the adatom was."}, "sites_and_saddles_in_r²SCAN+rVV10": {"lowest site": {"nearest_neighbours_A": "1 Ir at 2.27, 3 Cu at 2.34", "height_over_the_clean_slab's_outermost_atom_A": 0.2, "most_displaced_atom_of_the_slab": "Cu, by 0.79 Å", "adatom's_Bader_charge_e": 0.74, "adatom's_Hirshfeld_moment_muB": 0.0, "change_in_the_work_function_eV": 0.04, "atoms_around_the_adatom_A": "Mo 0.00 0.00 0.00; Ir 0.00 0.00 -2.27; Cu 2.03 1.17 -0.06; Cu 0.00 -2.34 -0.06; Cu -2.03 1.17 -0.06; Cu 2.54 -1.47 -0.15; Cu 0.00 2.94 -0.15; Cu -2.54 -1.47 -0.15; Ir 1.35 2.35 -2.28; Ir 2.71 -0.01 -2.28; Ir -1.35 2.35 -2.28; Ir 1.36 -2.35 -2.28; Ir -1.36 -2.35 -2.28; Ir -2.72 -0.01 -2.28"}, "saddle of the hop": {"energy_over_the_lowest_site_eV": 0.786, "place": "an hcp hollow (above an atom of the second layer)", "nearest_neighbours_A": "3 Cu at 2.44", "height_over_the_clean_slab's_outermost_atom_A": 1.37, "most_displaced_atom_of_the_slab": "Cu, by 0.45 Å", "adatom's_Bader_charge_e": 0.46, "adatom's_Hirshfeld_moment_muB": 3.48, "cell's_moment_muB": 3.4, "change_in_the_work_function_eV": -0.35, "adatom's_rough_share_of_the_motion_along_the_path": 0.61, "atoms_around_the_adatom_A": "Mo 0.00 0.00 0.00; Cu 0.00 -2.01 -1.38; Cu 1.75 1.01 -1.38; Cu -1.75 1.01 -1.37; Cu 0.00 3.01 -1.34; Cu -2.61 -1.51 -1.34; Cu 2.62 -1.51 -1.34; Ir 0.00 0.00 -3.34"}, "saddle of the exchange": {"energy_over_the_lowest_site_eV": 0.216, "nearest_neighbours_A": "1 Ir at 2.26, 1 Cu at 2.36, 2 Cu at 2.39", "height_over_the_clean_slab's_outermost_atom_A": 0.15, "most_displaced_atom_of_the_slab": "Cu, by 1.26 Å, with its neighbours 2 Cu at 2.31, 1 Mo at 2.36 Å", "adatom's_Bader_charge_e": 0.75, "adatom's_Hirshfeld_moment_muB": 0.0, "change_in_the_work_function_eV": 0.04, "adatom's_rough_share_of_the_motion_along_the_path": 0.19, "atoms_around_the_adatom_A": "Mo 0.00 0.00 0.00; Ir 0.00 0.20 -2.26; Cu 0.00 -2.24 0.75; Cu -1.96 1.36 0.00; Cu 1.96 1.36 0.00; Cu -2.49 -1.28 -0.07; Cu 2.49 -1.28 -0.07; Cu 0.00 3.13 -0.10; Ir -1.35 -2.14 -2.22; Ir 1.35 -2.14 -2.22; Ir -2.71 0.19 -2.22; Ir 2.71 0.19 -2.22; Ir -1.35 2.56 -2.23; Ir 1.36 2.56 -2.23; Cu -1.48 -3.76 -0.15; Cu 1.48 -3.76 -0.15"}, "end of the exchange": {"energy_over_the_lowest_site_eV": -1.372, "nearest_neighbours_A": "1 Ir at 2.52, 2 Ir at 2.54, 1 Cu at 2.56, 2 Cu at 2.74, 2 Cu at 2.75, 2 Cu at 2.82", "height_over_the_clean_slab's_outermost_atom_A": -0.01, "most_displaced_atom_of_the_slab": "Cu, by 2.56 Å, with its neighbours 2 Cu at 2.34, 1 Mo at 2.56 Å", "place": "in the place of the atom that it pushed out", "adatom's_Bader_charge_e": 0.8, "adatom's_Hirshfeld_moment_muB": 0.0, "change_in_the_work_function_eV": -0.26, "atoms_around_the_adatom_A": "Mo 0.00 0.00 0.00; Ir -1.35 -0.78 -1.98; Ir -0.01 1.57 -2.00; Ir 1.36 -0.79 -2.00; Cu -1.61 -0.93 1.76; Cu 1.38 2.37 0.05; Cu 2.74 0.01 0.05; Cu -1.38 2.38 0.06; Cu 1.38 -2.38 0.06; Cu -2.82 0.10 0.04; Cu -1.32 -2.49 0.04; Ir 2.72 1.57 -2.06; Ir -2.72 1.57 -2.06; Ir 0.01 -3.14 -2.06"}, "other site 1": {"energy_over_the_lowest_site_eV": 0.658, "place": "an fcc hollow (above no atom of the second layer)", "nearest_neighbours_A": "3 Cu at 2.57", "height_over_the_clean_slab's_outermost_atom_A": 1.98, "most_displaced_atom_of_the_slab": "Cu, by 0.07 Å", "adatom's_Bader_charge_e": 0.37, "adatom's_Hirshfeld_moment_muB": 4.14, "cell's_moment_muB": 4.24, "change_in_the_work_function_eV": -0.69, "atoms_around_the_adatom_A": "Mo 0.00 0.00 0.00; Cu 0.00 1.63 -1.98; Cu -1.41 -0.82 -1.98; Cu 1.42 -0.82 -1.98; Cu -2.67 1.54 -1.96; Cu 2.67 1.54 -1.96; Cu 0.00 -3.08 -1.96"}}, "in_the_other_searches": {"PBEsol": {"lowest site": {"nearest_neighbours_A": "1 Ir at 2.27, 3 Cu at 2.34", "size_of_the_adatom's_moment_muB": 0.0}, "saddle of the easiest hop": {"place": "0.2 Å from a bridge", "nearest_neighbours_A": "2 Cu at 2.42, 1 Cu at 2.67", "size_of_the_adatom's_moment_muB": 3.42}}}, "clean_surface": {"work_function_eV": {"r²SCAN+rVV10": 4.92, "PBEsol": 4.92, "RPBE": 4.61}, "top_layer's_d_band_centre_from_the_Fermi_level_eV": {"r²SCAN+rVV10": {"Cu": -2.29}}}, "free_atom": {"moment_muB": {"r²SCAN+rVV10": 6.0, "PBEsol": 6.0, "RPBE": 6.0}}, "notes_on_the_results": {"doubts": ["The search met a structure in which the atom has gone beneath the surface, or displaced or reacted with its atoms, and which is 1.37 eV lower in r²SCAN+rVV10 and 1.43 eV lower in PBEsol. So any barriers are those of a metastable adatom. In r²SCAN+rVV10 that structure is the exchange's end.", "In r²SCAN+rVV10 and PBEsol a path between sites that is lower than the hop leads down into a rearranged structure, on the corrected potential. It wasn't counted as a hop, so the atom may well sink or react before it hops, and no rates are given.", "At the lowest site the atom lies at least partly within the top layer, so it is no ordinary adatom, and a hop's barrier includes its climb out."]}, "run_times": ["r²SCAN+rVV10 relaxation of a bulk metal in the DFT code (1 atoms): 12 s on 8 vCPUs (AMD EPYC).", "r²SCAN+rVV10 relaxation of a clean slab (64 atoms): 530 s on 16 vCPUs (AMD EPYC).", "search for sites and paths on the learned potential PET-MAD-S v1.6.0 (65 atoms): 229 s on 8 vCPUs (AMD EPYC).", "r²SCAN+rVV10 single points that steer the search in the DFT code, 6 runs (65 atoms): 209 to 604 s each on 16 vCPUs (AMD EPYC 9755, Intel Xeon, Intel Xeon Platinum 8375C).", "search for sites and paths on the learned potential PET-OMat-S v1.0.0, corrected to the DFT points so far, 7 runs (65 atoms): 135 to 404 s each on 8 vCPUs (AMD EPYC).", "r²SCAN+rVV10 points that settle a minimum, and its search for lower states, in the DFT code, 3 runs (65 atoms): 631 to 2,971 s each on 16 vCPUs (AMD EPYC, AMD EPYC 9755, Intel Xeon Platinum 8488C).", "r²SCAN+rVV10 points that settle a saddle, and its search for lower states, in the DFT code, 3 runs (65 atoms): 624 to 2,936 s each on 16 vCPUs (AMD EPYC 9755, AMD EPYC 9R45, Intel Xeon 6975P-C).", "r²SCAN+rVV10 single point of a clean slab, with the search for lower states, in the DFT code (64 atoms): 951 s on 16 vCPUs (AMD EPYC).", "r²SCAN+rVV10 states of a free atom in the DFT code (1 atoms): 34 s on 8 vCPUs (AMD EPYC).", "r²SCAN+rVV10 single points for the adatom's vibrations in the DFT code, 2 runs (65 atoms): 327 to 801 s each on 16 vCPUs (AMD EPYC, Intel Xeon).", "PBEsol relaxation of a bulk metal in the DFT code (1 atoms): 8 s on 8 vCPUs (AMD EPYC).", "PBEsol relaxation of a clean slab, 2 runs (64 atoms): 14 to 186 s each on 16 vCPUs (AMD EPYC).", "PBEsol single point of a clean slab, with the search for lower states, in the DFT code (64 atoms): 286 s on 16 vCPUs (Intel Xeon).", "PBEsol states of a free atom in the DFT code (1 atoms): 10 s on 8 vCPUs (AMD EPYC).", "PBEsol points that settle a minimum, and its search for lower states, in the DFT code, 3 runs (65 atoms): 218 to 913 s each on 16 vCPUs (AMD EPYC, Intel Xeon).", "PBEsol points that settle a saddle, and its search for lower states, in the DFT code, 3 runs (65 atoms): 463 to 920 s each on 16 vCPUs (AMD EPYC, Intel Xeon, Intel Xeon 6975P-C).", "PBEsol single points that steer the search in the DFT code (65 atoms): 404 s on 16 vCPUs (Intel Xeon).", "RPBE relaxation of a bulk metal in the DFT code (1 atoms): 9 s on 8 vCPUs (AMD EPYC).", "RPBE relaxation of a clean slab, 2 runs (64 atoms): 20 to 198 s each on 16 vCPUs (AMD EPYC).", "RPBE single point of a clean slab, with the search for lower states, in the DFT code (64 atoms): 302 s on 16 vCPUs (AMD EPYC).", "RPBE states of a free atom in the DFT code (1 atoms): 9 s on 8 vCPUs (AMD EPYC).", "RPBE points that settle a minimum, and its search for lower states, in the DFT code (65 atoms): 355 s on 16 vCPUs (AMD EPYC).", "RPBE points that settle a saddle, and its search for lower states, in the DFT code, 3 runs (65 atoms): 392 to 594 s each on 16 vCPUs (Intel Xeon, Intel Xeon 6975P-C)."]}